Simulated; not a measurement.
{"formula": "MgO", "space_group": "Fm-3m", "property": "effective masses", "method": {"name": "r²SCAN without spin–orbit coupling or phonons, as the bare bands' conductivity masses, averaged over each edge's carriers at 300 K", "program": "The DFT code and BoltzTraP2 26.3.1", "known_error": "In our tests against HSE06 with spin–orbit coupling, r²SCAN's mean masses were 8% off for the electrons of 12 semiconductors and 13% off for the holes of nine, which were mostly too light."}, "notes": ["The distance to the next band is the least at one k-point, among the states within 0.1 eV of the edge.", "The remaining notes are on the crystal's structure and ground state.", "The gap in r²SCAN is typically 20 to 30% too narrow, by our tests."], "caution": "The crystal's structure or ground state is in some doubt; see the notes after the results.", "values": {"electron_mass_mₑ": 0.37, "electron_density_of_states_mass_mₑ": 0.37, "effective_density_of_conduction_states_at_300_K_per_cm3": 5.6e+18, "conduction_bottom_at": "Γ", "distance_to_the_next_conduction_band_eV": "over 5", "hole_mass_mₑ": 2.2, "hole_density_of_states_mass_mₑ": 5.0, "effective_density_of_valence_states_at_300_K_per_cm3": 2.8e+20, "valence_top_at": "Γ", "distance_to_the_next_valence_band_eV": 0.0}, "structure": {"cell": {"a": 4.204}, "sites": [["Mg", "4a", 0, 0, 0], ["O", "4b", 0.5, 0.5, 0.5]], "relaxed_in": "r²SCAN", "starting_structure": "a measured one from the Crystallography Open Database"}, "ground_state": {"method": "r²SCAN", "program": "dft", "energy_above_hull_meV_per_atom": 0, "magnetic_order": "none"}, "notes_on_the_results": {"notes": ["Electrons, whose edge lies at Γ: 0.37 mₑ in all directions. Their density-of-states mass, with all bands and valleys, is 0.37 mₑ. At the edge's own wavevector, the next band lies 11.17 eV higher. Among the states within 0.1 eV of the edge, that vertical distance falls to about 10.83 eV.", "Three bands meet at the valence top.", "The remaining notes are on the crystal's structure and ground state.", "Learned potentials relaxed some other structures of this formula and put them higher, and DFT didn't calculate them, so one may still be lower."]}, "run_times": {"this_property": ["r²SCAN single point with band energies, 6 runs (2 atoms, 8×8×8 k-mesh): from 1 s (bands at 106 k-points) to 3 s (bands at 320 k-points) on 4 vCPUs, summing to 11 s.", "BoltzTraP2, band interpolation and Boltzmann transport (2 atoms, 4 bands, 304 irreducible k-points): 66 s on 4 vCPUs (AMD EPYC).", "Together these used 5.1 vCPU-minutes."]}}